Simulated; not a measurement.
{"material": "amorphous Hf₈₅Al₁₅ oxide", "nominal_atomic_percent": {"Al": 5.13, "Hf": 29.06, "O": 65.81}, "how_its_cells_were_made": "The learned potential PET-MAD-S 1.6 cooled 6 melts of about 100 atoms (starting temperature 4300 to 4500 K) at 94 to 280 K/ps, with its pressure corrected to DFT's, to 45% of their starting temperature, and then to 300 K in a few ps. VASP, in r²SCAN+rVV10 without spin, then relaxed each glass's atoms and volume at 0 K. Springs kept the hot anions from pairing. So fast a quench leaves more disorder than a real glass has, and the composition may really crystallise or unmix.", "cell": "Number 1 of 6. One cell's values scatter about the glass's.", "atoms_in_the_cell": {"Al": 6, "Hf": 29, "O": 67}, "structure": {"method": "A learned potential's quench, last relaxed in r²SCAN+rVV10 by our DFT code.", "cubic_cell_side_angstrom": 10.625, "positions_angstrom": {"Al": [[9.08, 4.24, 8.32], [3.33, 0.04, 6.18], [1.82, 5.46, 8.45], [4.62, 2.96, 2.26], [6.18, 9.55, 10.34], [3.17, 0.29, 3.42]], "Hf": [[8.05, 1.89, 2.17], [0.63, 2.24, 7.12], [2.32, 7.73, 5.31], [3.25, 3.05, 5.21], [6.12, 4.49, 7.51], [10.02, 5.19, 0.75], [9.96, 7.56, 3.6], [9.86, 7.53, 6.99], [3.38, 2.74, 8.56], [0.71, 4.9, 5.52], [4.4, 8.33, 1.75], [8.26, 4.78, 4.54], [1.44, 7.61, 10.42], [9.41, 9.22, 0.97], [10.57, 10.49, 4.42], [7.14, 9.58, 3.4], [6.69, 9.93, 7.22], [6.46, 2.16, 9.95], [0.66, 10.22, 8.44], [2.66, 5.42, 2.82], [6.33, 2.21, 4.99], [0.64, 2.71, 2.96], [10.29, 1.92, 10.39], [7.15, 6.51, 1.99], [2.84, 0.54, 0.47], [7.45, 7.13, 9.12], [3.83, 8.68, 8.41], [4.33, 5.47, 10.33], [5.46, 7.18, 5.06]], "O": [[8.44, 10.55, 1.99], [0.35, 8.46, 5.43], [9.69, 3.15, 1.55], [4.39, 9.19, 10.39], [9.68, 1.46, 3.61], [4.95, 3.36, 3.99], [6.64, 5.78, 3.81], [2.9, 9.59, 4.74], [3.01, 6.84, 9.04], [6.17, 2.6, 1.29], [6.69, 0.89, 3.55], [8.83, 9.26, 4.52], [4.14, 1.09, 4.84], [4.2, 1.46, 9.94], [7.29, 3.75, 6.01], [6.29, 8.98, 5.38], [3.96, 7.52, 6.47], [2.72, 1.63, 6.83], [5.54, 6.85, 0.76], [1.92, 3.99, 7.37], [10.15, 4.14, 4.1], [10.45, 10.42, 10.41], [2.97, 9.73, 2.02], [2.89, 6.86, 1.07], [0.1, 8.33, 8.68], [0.11, 9.22, 2.75], [9.94, 1.34, 8.42], [3.66, 7.15, 3.71], [8.1, 5.94, 0.17], [1.05, 4.81, 1.82], [3.85, 1.37, 2.07], [9.0, 5.76, 2.63], [5.11, 3.67, 9.32], [10.05, 3.83, 9.72], [7.02, 1.03, 6.43], [5.92, 8.48, 8.66], [9.44, 6.33, 5.35], [0.32, 0.36, 6.38], [7.57, 3.2, 3.6], [1.18, 2.87, 5.2], [10.0, 3.86, 6.87], [5.84, 5.93, 9.0], [7.81, 8.67, 10.42], [8.24, 8.54, 7.56], [0.65, 5.94, 9.73], [4.22, 4.57, 1.53], [1.11, 6.52, 3.95], [5.98, 9.71, 1.5], [5.89, 7.96, 3.13], [8.27, 1.72, 0.09], [2.28, 9.49, 7.26], [8.83, 5.99, 8.09], [6.56, 0.28, 9.23], [2.63, 3.37, 3.17], [1.12, 6.42, 6.96], [2.75, 5.08, 5.02], [2.14, 9.5, 9.8], [4.65, 3.31, 6.79], [1.64, 1.57, 9.09], [6.4, 6.16, 6.44], [1.26, 1.73, 1.08], [10.5, 7.39, 1.03], [4.66, 10.21, 7.26], [1.53, 0.9, 3.64], [8.28, 8.08, 2.38], [2.75, 4.37, 9.61], [7.52, 3.49, 8.65]]}}, "density": {"method": "The volume that VASP's r²SCAN+rVV10 gave after the learned potential's quench.", "known_error": "It was 4% from the measured density (root mean square) in 45 oxide glasses and dense films.", "g_per_cm3": 8.87}, "thermal_conductivity": {"method": "Calculated by the harmonic theory of Allen and Feldman, in r²SCAN+rVV10 without spin, by our plane-wave PAW DFT code. That relaxed the cell's atoms again at its volume, to 0.003 eV/Å, and found its force constants by perturbation theory, at 500 eV and Γ. They were interpolated to 4×4×4 wavevectors, with the long-ranged forces of the Born charges. A mode's diffusivity sums its couplings to the others by the heat flux, and we gave that sum's delta function a Gaussian's standard deviation of 1.2 meV, which is four spacings of the lower half of the modes. The modes have Bose–Einstein statistics, and the structure is frozen at every temperature. Anharmonicity, the long free paths of sound waves, any electrons' heat and a film's interfaces are left out.", "known_error": "It usually reads low, and it failed its check on films. For about 55 bulk oxide glasses at room temperature, it gave a median 0.8 of the measured value, and 0.65 to 1.1 for eight in ten. About a quarter of those were measured as diffusivities, which we multiplied by our own heat capacities. For 19 oxide and nitride films the median was 0.8 too, but that range was 0.5 to 1.6, and it predicted the changes between one laboratory's films no better than assuming none. In–Zn and In–Ga–Zn oxides read 0.45 to 0.75, and no oxide of Hf or Zr could be checked. Other temperatures are nearly unchecked, and the cold values can be much lower still, as Si₃N₄'s was at 100 K.", "at_300_k_w_per_m_k": 0.863, "along_x_y_and_z_at_300_k_w_per_m_k": [0.798, 0.858, 0.933], "by_temperature_w_per_m_k": {"100 K": 0.392, "150 K": 0.558, "200 K": 0.69, "250 K": 0.79, "300 K": 0.863, "400 K": 0.956, "500 K": 1.01, "600 K": 1.04}}, "dielectric_response": {"method": "Perturbation theory in r²SCAN+rVV10 by our DFT code, on a shifted 2×2×2 mesh, with the ions' part from the harmonic modes at Γ. One soft mode can dominate that part in a cell.", "known_error": "These weren't themselves checked against measurements. In 356 oxide cells both constants were a median 2% above those of a method in VASP, whose static constant erred by about 25% against measured oxides. That one was 1.6 to 1.8 times too high for five of nine films with much La or Zr, and only 0.4 to 0.6 of the four highest measured constants, those of Nb₂O₅, SrTa₂O₆, LaLuO₃ and a bismuth borate.", "electronic_dielectric_constant": 4.24, "static_dielectric_constant": 17.2, "mean_born_charges_e": {"Al": 3.06, "Hf": 4.92, "O": -2.4}}, "notes_on_the_results": {"remarks": ["1 of the 6 melts showed Bragg peaks at first, and ended amorphous only when cooled again, faster."]}, "run_times": ["r²SCAN+rVV10 relaxation, perturbation theory with a field and Allen–Feldman sums in our DFT code (102 atoms): 795 s on 16 vCPUs (AMD EPYC)."]}